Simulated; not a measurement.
{"formula": "Y4SiBr6", "space_group": "Pbam", "property": "electric field gradients and quadrupole couplings", "method": {"name": "r²SCAN+rVV10", "program": "dft", "known_error": "In our tests on 74 crystals, 83 quadrupole couplings of various elements lay typically 10% from the measured ones, and within 25% four times in five, though small ones can be far off."}, "notes": ["The gradients are for atoms at rest. Vzz is the tensor's principal value of largest size. A coupling is the size of eQVzz/h, for the isotope's tabulated quadrupole moment Q (Stone, IAEA, INDC(NDS)-0833, 2021). A site's number counts its element's sites in the structure's order."], "caution": "Some of these results are doubtful; see the notes after them.", "structure": {"cell": {"a": 13.069, "b": 13.861, "c": 4.028}, "sites": [["Y", "4g", 0.1198, 0.1596, 0], ["Y", "4h", 0.1188, 0.9207, 0.5], ["Si", "2a", 0, 0, 0], ["Br", "4g", 0.2564, 0.8364, 0], ["Br", "4h", 0.0019, 0.2592, 0.5], ["Br", "4h", 0.2414, 0.5883, 0.5]], "relaxed_in": "r²SCAN+rVV10", "starting_structure": "a guess, made by putting other elements into another crystal's structure, and relaxing or resizing it with learned potentials"}, "values": {"sites": {"Y1": {"Vzz_1e21_V_per_m2": -6.39, "asymmetry": 0.05}, "Y2": {"Vzz_1e21_V_per_m2": 6.31, "asymmetry": 0.14}, "Si": {"Vzz_1e21_V_per_m2": -0.54, "asymmetry": 0.1}, "Br1": {"Vzz_1e21_V_per_m2": -11.2, "asymmetry": 0.86, "Vzz_axis": "at 79° to its shortest bond (to Y)", "isotope": "79Br", "quadrupole_coupling_size_MHz": 83.6, "highest_NQR_line_MHz": 46.7}, "Br2": {"Vzz_1e21_V_per_m2": -2.38, "asymmetry": 0.35, "Vzz_axis": "towards a neighbouring Y", "isotope": "79Br", "quadrupole_coupling_size_MHz": 17.8, "highest_NQR_line_MHz": 9.07}, "Br3": {"Vzz_1e21_V_per_m2": -2.33, "asymmetry": 0.3, "Vzz_axis": "towards a neighbouring Y", "isotope": "79Br", "quadrupole_coupling_size_MHz": 17.4, "highest_NQR_line_MHz": 8.81}}}, "ground_state": {"method": "r²SCAN+rVV10", "program": "dft", "energy_above_hull_meV_per_atom": 0, "magnetic_order": "none"}, "notes_on_the_results": {"notes": ["By Löwdin's projections, Br1's p orbital along the axis of Vzz holds 1.89 electrons, and the two across it 1.78 each on average; Br2's p orbital along the axis of Vzz holds 1.80 electrons, and the two across it 1.78 each on average; Br3's p orbital along the axis of Vzz holds 1.80 electrons, and the two across it 1.78 each on average. These counts move charge from anions to cations, so they compare only between sites with like neighbours, and to about 0.03 electron. In our tests an imbalance of under 0.2 electron followed the gradient poorly.", "At Y1, Y2 and Si, a coarser mesh of k-points may change the gradient by up to a quarter, or by 0.04 × 10²¹ V/m² where it is small.", "Where the asymmetry is near 1, Vzz's sign and axis say little."]}, "run_times": {"this_property": ["r²SCAN+rVV10 single point with electric field gradients, 2 runs (22 atoms): 23 s (288 k-points) and 28 s (126 k-points) on 16 vCPUs.", "r²SCAN+rVV10 single point (22 atoms, 126 k-points): 19 s on 16 vCPUs (AMD EPYC).", "Together these used 19 vCPU-minutes."]}}